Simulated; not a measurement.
{"step": "SiHN(C(CH3)(NCH3))(CH3)* → SiN(C(CH3)(NCH3))(CH3)* + H*", "face": "NiSi(010)", "about": "Part of a network of reactions for the thermal atomic layer deposition of NiSi on itself. The slab was cut from the crystal at rev-vdW-DF2's lattice (a = 5.156, b = 3.364, c = 5.600 Å), and is 6.7 Å thick, with its lowest 40% of atoms held and Ni and Si outermost. In rev-vdW-DF2 its surface energy is 16% above that of the lowest face that was tried, (111), at chemical potentials midway between those of the film's equilibria with its two neighbouring solids. In rev-vdW-DF2's tests of this slab with Cl, CO and an adatom, a finer k-mesh than the energies' moved an energy of adsorption by up to 0.01 eV (0.9%), a wider cell (where the site was the same) by 0.05 eV (3.9%), and more held layers by 0.03 eV (2.3%), where the percentages are of those energies' mean size. Large adsorbates in the wide cell also shift the top atoms sideways, by up to 0.5 Å, which those tests don't cover. ", "method": "Plane-wave PAW DFT in our DFT code. rev-vdW-DF2 made the structures and vibrations, from starts that learned potentials proposed, and r²SCAN+rVV10, optB88-vdW and RPBE are single points on those structures. optB88-vdW is close kin to rev-vdW-DF2, so their agreement shows little, and RPBE has no dispersion, so it binds large fragments too weakly. A star marks what is adsorbed. Each fragment is alone in its cell on a clean face, where a film that grows is crowded and rough. Energies are electronic, with no zero-point energy unless they say so. The slab is Ni40Si40, with its lowest 32 atoms held, in a cell of 1.16 nm² by 25 Å, with a dipole correction. Its k-mesh is 2×2 shifted for structures and 3×3 shifted for energies, which are extrapolated from a Gaussian smearing of 0.2 eV. Each energy had a search for lower electronic states. rev-vdW-DF2's also tested for a magnet, and the other methods have spin only where it found one. Wavenumbers are with the slab held still, so by the reduced mass the stretch of a bond to one of its atoms is too low, by up to about half where that atom is much the lighter. Reactants and products are each at their lowest found, and apart, from runs that aren't among those timed here. Atoms count as bonded within 1.22 times the sum of their covalent radii plus 0.1 Å, and hollows of different stacking aren't told apart.", "search": "The learned potential PET-MAD began 18 scans and 40 guesses with the bonds half made, and refined the lowest, which it also tried at 24 other places. Another learned potential climbed from 32 copies of the lowest tops. DFT tried 2 of the lowest paths, and a lower one may exist. Moves between sites and conformers are taken to be faster than the step. One calculator jumped between all these structures, which is the likely cause of any warning on its trajectory's energy.", "known_errors": ["Against 15 barriers of small molecules on Ru, Rh, Ir and NiAl, derived from measurements (three are those of functionals that match molecular beams, one of them RPBE), the mean absolute error was 0.41 eV (46% of the mean size) in rev-vdW-DF2, 0.50 (55%) in r²SCAN+rVV10, 0.35 (39%) in optB88-vdW and 0.16 (18%) in RPBE. On average rev-vdW-DF2 put the 7 from the gas 0.56 eV (77%) too low, the 5 splittings on the surface 0.29 eV (31%) too low and the 3 recombinations 0.28 eV (22%) too high. In rev-vdW-DF2, 29 differences between them of over 0.2 eV (0.87 on average) were 58% off, and 86% had the right sign. So rev-vdW-DF2 missed our pass mark (0.2 eV and 25%, with differences under 50% off and 85% right in sign). RPBE met it. Trends between faces are barely tested. No measured case had a halogen, a precursor or a large ligand, or was on Mo or a silicide.", "A random 162 steps were searched again on PET-MAD alone, about three times as hard and from another seed. In rev-vdW-DF2 its top was over 0.1 eV lower (about 14% of a typical barrier) in 24, and that much higher in 11. Only 10 of the lower ones were converged saddles that lead to the products, and those were at most 0.5 eV lower.", "As a test of the program alone, VASP made r²SCAN+rVV10 single points on the same structures for 1099 steps of smaller fragments without spin. Its barriers differed from our DFT code's by a mean 0.004 eV (0.6% of their mean size), and by at most 0.03."], "outcome": "The top is a saddle that was converged on DFT's forces, with a negative curvature along its mode. DFT relaxations from its two sides gave the structures before and after it. Those could stop at 0.05 eV/Å, so either may be a shelf and no true minimum.", "top_above_the_reactants_eV": {"rev-vdW-DF2": 0.6, "r²SCAN+rVV10": 0.66, "optB88-vdW": 0.65, "RPBE": 0.48, "range": "0.18 eV, 30% of their mean size (0.06 eV without RPBE)"}, "reaction_energy_eV": {"rev-vdW-DF2": -0.22, "r²SCAN+rVV10": -0.26, "optB88-vdW": -0.16, "RPBE": -0.75, "range": "0.59 eV, 170% of their mean size (0.10 eV without RPBE)", "signs": "agree"}, "rates": {"about": "By transition-state theory, at kT/h over the highest in free energy of the top and the two sides, with no tunnelling, diffusion or count of equivalent paths. Where two fragments meet, a constant is per site, and is to be multiplied by both coverages. The adsorbate's atoms vibrate harmonically on a rigid slab, with imaginary modes and those under 50 cm⁻¹ raised to that, which understates the entropy of what is loosely bound.", "°C": [200, 300, 400], "forward": {"rev-vdW-DF2_zero_point_change_to_the_top_eV": -0.11, "rev-vdW-DF2_prefactor_over_the_top_at_300_°C_per_s": "2.1e+13", "log10_rate_constant_per_s": {"rev-vdW-DF2": [8.0, 9.0, 9.7], "r²SCAN+rVV10": [7.4, 8.5, 9.3], "optB88-vdW": [7.4, 8.5, 9.3], "RPBE": [9.3, 10.1, 10.6], "range": [1.9, 1.6, 1.3], "range_without_RPBE": [0.6, 0.5, 0.4]}}, "backward": {"rev-vdW-DF2_zero_point_change_to_the_top_eV": -0.14, "rev-vdW-DF2_prefactor_over_the_top_at_300_°C_per_s": "1.4e+12", "log10_rate_constant_per_s": {"rev-vdW-DF2": [4.8, 6.1, 7.0], "r²SCAN+rVV10": [3.8, 5.3, 6.3], "optB88-vdW": [4.8, 6.1, 7.1], "RPBE": [0.5, 2.6, 4.0], "range": [4.3, 3.5, 3.1], "range_without_RPBE": [1.0, 0.8, 0.8]}}}, "in_rev-vdW-DF2": {"apart": {"SiHN(C(CH3)(NCH3))(CH3)*": "N to 1 Si; C to 1 Si; N to 1 Ni; Si to 2 Ni and 1 Si", "SiN(C(CH3)(NCH3))(CH3)*": "N to 1 Si; Si to 2 Ni and 4 Si", "H*": "H to 1 Si"}, "along_the_path": {"before": {"eV_against_the_top_on_the_structures_mesh": -0.59, "parting_Si16–H17_Å": 1.5, "bonded": "N to 1 Ni and 1 Si; C to 1 Si; Si to 1 Ni and 2 Si"}, "top": {"eV_against_the_top_on_the_structures_mesh": 0.0, "parting_Si16–H17_Å": 1.72, "bonded": "N to 1 Si; C to 1 Si; Si to 2 Ni and 2 Si"}, "after": {"eV_against_the_top_on_the_structures_mesh": -0.68, "parting_Si16–H17_Å": 3.21, "bonded": "N to 1 Si; C to 1 Si; Si to 1 Ni and 2 Si; H to 1 Si"}}, "at_the_top": {"bonds_to_the_slab_Å": {"N5–Si(s)": [1.81], "C6–Si(s)": [1.97], "Si16–Ni(s)": [2.27, 2.78], "Si16–Si(s)": [2.32, 2.63]}, "own_bonds_Å": {"C1–N5": 1.48, "N5–C6": 1.5, "C6–C7": 1.53, "C6–N11": 1.49, "N11–C12": 1.46, "N11–Si16": 1.76, "Si16–H17": 1.72}, "bader_charge_e": -1.08, "bader_charges_e": {"C1": 0.3, "N5": -1.31, "C6": 0.03, "C7": 0.02, "N11": -1.37, "C12": 0.34, "Si16": 1.28}, "work_function_eV": {"clean": 5.01, "with_it": 4.16}, "d_band_centre_of_the_bonded_atoms_when_clean_eV": -2.02, "largest_move_of_a_slab_atom_Å": 0.28, "wavenumbers_cm-1": "753i 72 87 141 170 177 223 239 246 260 277 287 301 332 339 379 428 498 610 648 738 801 830 993 1010 1055 1067 1074 1083 1093 1110 1151 1190 1346 1388 1396 1418 1422 1425 1435 1446 1458 2893 2917 2922 2944 2978 2987 2994 3008 3025", "structure_Å": "C1 0.00 0.00 2.78; H2 0.28 0.72 3.56; H3 -0.73 -0.71 3.20; H4 0.90 -0.56 2.49; N5 -0.52 0.68 1.58; C6 -1.70 1.59 1.78; C7 -2.69 1.00 2.79; H8 -3.61 1.60 2.79; H9 -2.28 0.99 3.81; H10 -2.97 -0.04 2.51; N11 -1.33 2.98 2.17; C12 -0.28 3.21 3.15; H13 0.68 2.79 2.82; H14 -0.54 2.80 4.14; H15 -0.14 4.30 3.27; Si16 -2.01 4.27 1.17; H17 -2.11 5.96 1.45; Si(s) -0.33 -0.22 0.03; Si(s) -2.57 1.95 0.06; Ni(s) -1.69 3.77 -1.54; Si(s) -0.13 4.82 -0.07; Ni(s) -3.87 3.84 -0.03"}}, "run_times": ["a search for a fragment's poses with the learned potential PET-MAD (97 atoms): 587 s on 16 vCPUs (AMD EPYC).", "a search for a step's saddles with the learned potential PET-MAD (97 atoms): 655 s on 16 vCPUs (AMD EPYC).", "rev-vdW-DF2 search for a saddle and its ends in our DFT code, with the learned potential PET-MAD choosing the steps (97 atoms): 753 s on 16 vCPUs (AMD EPYC).", "rev-vdW-DF2 relaxation of a slab in our DFT code (80 atoms): 40 s on 16 vCPUs (Intel Xeon).", "rev-vdW-DF2 single point on a slab in our DFT code, with a search for lower electronic states, 3 runs (80 to 97 atoms): 38 to 545 s each on 16 vCPUs (AMD EPYC, Intel Xeon).", "r²SCAN+rVV10 single point on a slab in our DFT code, with a search for lower electronic states, 2 runs (80 to 97 atoms): 128 to 477 s each on 16 vCPUs (AMD EPYC, Intel Xeon).", "optB88-vdW single point on a slab in our DFT code, with a search for lower electronic states, 2 runs (80 to 97 atoms): 35 to 86 s each on 16 vCPUs (AMD EPYC, Intel Xeon).", "RPBE single point on a slab in our DFT code, with a search for lower electronic states, 2 runs (80 to 97 atoms): 28 to 42 s each on 16 vCPUs (AMD EPYC, Intel Xeon).", "searches for saddles and their ends with a learned potential, and not DFT (97 atoms): 35 s on one shared H100.", "rev-vdW-DF2 force constants of an adsorbate by finite differences in our DFT code, 3 runs (97 atoms): 488 to 1,995 s each on 16 vCPUs (AMD EPYC, Intel Xeon)."]}